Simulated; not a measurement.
{"formula": "TiCo3Ir2Al2", "space_group": "P-4m2", "property": "magnetocrystalline anisotropy and orbital moments", "method": {"name": "r²SCAN with spin–orbit coupling, in the projected form, by second variation, summed by tetrahedra, without the spins' canting", "program": "dft", "known_error": "On 20 ferromagnetic metals in our tests, given their measured structures and orders, it had the measured easy direction for 16 and the anisotropy constant within a factor of two for 10, but another order can reverse its sign. r²SCAN has no unique form for spins that can tilt. On 60 random magnets with small cells, in the DFT code but with smearing, older PAW data and coarser k-meshes, the spin–orbit part in its multicollinear form, which we trust less, differed from the projected form's by a median of 21%, and had the other sign for 6."}, "notes": ["With so heavy an element, second variation can be a third off a self-consistent result.", "The anisotropy is for 0 K, and includes the dipolar energy. We haven't tested the orbital moments against measurements.", "An element's sites are numbered as they come in the structure.", "The remaining notes are on the crystal's structure and ground state.", "r²SCAN puts the magnetic metals Cr, Fe and Co too low in energy beside many of their compounds, so one that has been made can seem unstable, most of all where that element is among its competing phases.", "r²SCAN can give a metal moments that are too large, or that the real one lacks, and can choose the wrong order."], "values": {"anisotropy_constant_MJ_per_m3": -4.09, "anisotropy_energy_meV_per_magnetic_atom": -0.88, "easy_plane_at_right_angles_to": "c", "direction_is_clear_of_the_k_point_error": true, "field_that_turns_it_out_of_the_plane_T": 19, "spin_magnetisation_T": 0.54, "orbital_moments_μB": {"spins along c": {"Ti": -0.013, "Co1": 0.082, "Co2": 0.025, "Ir": 0.02, "Al1": 0.003, "Al2": -0.004}, "spins along a": {"Ti": -0.013, "Co1": 0.122, "Co2": 0.027, "Ir": 0.021, "Al1": -0.004, "Al2": -0.005}}}, "structure": {"cell": {"a": 4.19, "c": 5.904}, "sites": [["Ti", "1a", 0, 0, 0], ["Co", "1c", 0.5, 0.5, 0.5], ["Co", "2g", 0, 0.5, 0.263], ["Ir", "2g", 0, 0.5, 0.7493], ["Al", "1b", 0.5, 0.5, 0], ["Al", "1d", 0, 0, 0.5]], "relaxed_in": "r²SCAN", "starting_structure": "a calculated one from the Open Quantum Materials Database"}, "ground_state": {"method": "r²SCAN", "program": "dft", "energy_above_hull_meV_per_atom": 83, "magnetic_order": "ferromagnetic"}, "notes_on_the_results": {"notes": ["Spin–orbit coupling is added to the collinear state by second variation. In r²SCAN the spin moments within atomic spheres are Ti −0.20, Co1 2.08, Co2 1.55, Ir 0.20, Al2 −0.05 μB.", "The spins lie in the plane at right angles to c. Along c they cost 0.88 meV per magnetic atom more, so K = −4.09 MJ/m³, to within about 0.20 from the k-points and how they are summed.", "In meV per magnetic atom, the energy along a less that along c is made of −0.79 from spin–orbit coupling in second variation with smearing, −0.08 from removing the smearing and +0.00 from the dipolar fields between the atoms (without a sample's shape). Half the change in each element's spin–orbit energy is Ti +0.01, Co −0.03, Ir −0.58, Al +0.00. That splits what two elements cause together equally between them, and would add up to the first part if second order were exact.", "Orbital moments are means over a site's atoms, projected on orthogonalised (Löwdin) atomic orbitals, in second variation, and positive where parallel to the atom's spin.", "As a magnet it has no easy axis, and so no magnetic hardness.", "The dipolar part is summed over the spin density of the run without spin–orbit coupling. It leaves out each atom's field on itself, taking an atom to be all the points that lie nearest to it.", "In its projected form, r²SCAN sees the spin density only along the direction that is being tested, so a tilt of the spins away from that direction has no exchange field. Symmetry lets the spins cant when they lie along some of these directions. The projected form leaves out the energy of that canting, which can exceed the whole anisotropy, and reverse its sign.", "The finest k-mesh has 15,309 points. The directions' energies are summed on it by tetrahedra, which have no smearing but converge more slowly with the k-mesh. The density, the spin and orbital moments and the elements' shares have a Gaussian smearing of 0.1 eV. The PAW data and the cutoff, of 627 eV, are the defaults of the DFT code."]}, "run_times": {"this_property": ["r²SCAN single point (8 atoms, 567 k-points, spin-polarised): 60 s on 4 vCPUs (Intel Xeon).", "NumPy and SciPy, dipolar sum over the spin density: 5 s on 4 vCPUs (Intel Xeon).", "r²SCAN single point with force-theorem magnetic anisotropy, continued from the converged state, 2 runs (8 atoms, 567 k-points, spin-polarised): 9.7 min (4,536-point k-mesh for the non-self-consistent bands) and 26 min (15,309-point k-mesh for the non-self-consistent bands) on 4 vCPUs (Intel Xeon).", "Together these used 2.4 vCPU-hours."]}}